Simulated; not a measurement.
{"formula": "Cs3La2CeS6", "space_group": "C2/m", "property": "refractive index and optical absorption", "method": {"name": "r²SCAN+rVV10 by independent particles, moved to HSE06's gap, without excitons, local fields, phonons or spin–orbit coupling", "program": "dft", "known_error": "We have no test on magnets, and in our tests on 54 other crystals with direct gaps over 1.2 eV, it missed the refractive index measured below the gap by 3% on average."}, "notes": ["Spin–orbit coupling, which is left out, splits a partly filled f shell, and may change the gap and this spectrum markedly.", "The onsets share the error of HSE06's gap. We have no test on such magnets, and in our tests on 44 magnetic insulators of 3d metals HSE06 missed the measured gap by 0.7 eV on average.", "Coordinates of k are in the reciprocal axes of the conventional cell.", "The remaining notes are on the crystal's structure and ground state.", "r²SCAN leaves the 4f electron of trivalent Ce at the Fermi level, which can make an insulator a metal. A partly filled 4f shell has several states in r²SCAN, and a calculation can end in one that is up to 0.1 eV per atom above the lowest.", "Beside the open 4f shell of trivalent Ce, Eu or Yb, the gap in r²SCAN+rVV10 usually opens at the 4f levels, and was 4 to 8 times too narrow in our tests on five oxides.", "r²SCAN+rVV10 can choose the wrong magnetic order, or give one to a crystal that really has none."], "caution": "Some of these results are doubtful; see the notes after them.", "values": {"refractive_index_at_long_wavelengths": 1.99, "electronic_permittivity": 3.97, "refractive_index_at_589_nm": 2.04, "refractive_index_at_589_nm_by_polarisation": {"perpendicular to the ab plane": 1.99, "along a": 2.07, "along b": 2.07}, "birefringence_at_long_wavelengths": 0.064, "birefringence_at_589_nm": 0.073, "abbe_number": 27, "onset_of_direct_absorption_at_1_per_μm_eV": 3.2, "onset_above_band_gap_eV": 0.31, "onset_of_direct_absorption_at_10_per_μm_eV": 5.21, "direct_absorption_at_589_nm_per_μm": 0, "efficiency_of_an_ideal_solar_cell_0.5_μm_thick_by_direct_absorption_percent": 2.3}, "structure": {"cell": {"a": 7.435, "b": 12.878, "c": 8.402, "beta": 107.16}, "sites": [["Cs", "2a", 0, 0, 0], ["Cs", "4g", 0, 0.3331, 0], ["La", "4h", 0, 0.1666, 0.5], ["Ce", "2d", 0, 0.5, 0.5], ["S", "4i", 0.2325, 0, 0.6889], ["S", "8j", 0.2281, 0.3348, 0.6886]], "relaxed_in": "r²SCAN+rVV10", "starting_structure": "a calculated one from the Alexandria database"}, "ground_state": {"method": "r²SCAN+rVV10", "program": "dft", "energy_above_hull_meV_per_atom": 2, "magnetic_order": "ferromagnetic", "kind_of_order_is_decided_in_this_method": false}, "notes_on_the_results": {"notes": ["Every transition is moved up by 2.17 eV, which makes the least direct gap 2.90 eV, as in HSE06. That is also its band gap.", "The transition across r²SCAN+rVV10's least direct gap, at the zone-boundary point k = (0, 1, 0), is weak: its Kane energy 2|p|²/m is 0.01 eV, as a mean over polarisations. The first transition at that point whose mean Kane energy is 1 eV or more lies 2.23 eV higher.", "Direct absorption that is under 1 per μm, but can still matter in a thick piece, begins at the least direct gap of 2.90 eV.", "Some polarisation reaches 1 per μm at 3.19 eV, but from 3.31 to 4.22 eV none does, and only at 5.11 eV do they all. The first polarisation lies along b and the last along b, 0° apart. In between, the strongest absorption falls back to 0.09 per μm, at 4.92 eV.", "Up to 10 eV, the mean ε₂, smoothed by 0.1 eV, has peaks of 5.1 at 6.8 eV and 8.6 at 9.3 eV.", "Sunlight (AM1.5G) offers 2.5 mA/cm² above the band gap of 2.90 eV, of which a film 500 nm thick on a mirror, with no reflection at its front, absorbs 1.0. With only the radiative loss of a perfect absorber with that gap, a film's efficiency would be 2.3%. That is as uncertain as the absorption near the edge.", "The shift exceeds the gap that it corrects, so the strength of the absorption near the edge is uncertain. Where that absorption is strong, the index is uncertain too, even at long wavelengths. In a magnet one shift for all transitions is crude, and those within an ion's own shell, which colour many such crystals, are missing. r²SCAN+rVV10 misplaces the f levels of La and Ce, so the transitions from or to them are unreliable.", "A weaker band lies below the main absorption, and the onset at 1 per μm may be either's.", "The remaining notes are on the crystal's structure and ground state.", "The magnetic order is undecided, since the lowest states are too close to rank with confidence. The spins lie 7.4 Å or more apart and hardly couple, so they would be paramagnetic at all but the lowest temperatures."]}, "run_times": {"this_property": ["HSE06 single point with band energies (12 atoms, 3×3×3 k-mesh, bands at 5 k-points, spin-polarised): 7.6 min on 16 vCPUs (Intel Xeon).", "r²SCAN+rVV10 single point with independent-particle optics, 2 runs (12 atoms, 100 k-points, spin-polarised): 2.1 min (1 k-point for the optics, 56 empty bands) and 6.0 min (103 empty bands, k·p interpolation between the k-points) on 16 vCPUs.", "Together these used 4.2 vCPU-hours."]}}